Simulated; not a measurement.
{"what": "The passage of one Al atom through monolayer 1H-MoS₂ with a vacancy of one Mo and all its six S neighbours.", "series": ["Metals through monolayer 1H-MoS₂ with a vacancy of one Mo and all its six S neighbours (the metal changes)", "Al through openings in monolayer 1H-MoS₂ (the opening changes)"], "method": "Plane-wave PAW DFT in our DFT code, with a smooth cutoff about 450 eV, Gaussian smearing of 0.01 eV, a dipole correction and a search for lower electronic states at each minimum and top. Structures, and every value that names no other method, are from r²SCAN+rVV10 on Γ alone, at its own lattice constant. The values of HSE06+rVV10, rev-vdW-DF2, RPBE are single points at those structures, and not their own minima or saddles. HSE06's rVV10 has our DFT code's own fitted damping. RPBE has no dispersion. Each value under energies includes the change that r²SCAN+rVV10 gave on a Γ-centred 3×3 k-mesh. The periodic cell is neutral, with one guest, and the sheet free-standing, with no substrate, metal film or field. Energies are static, with no zero-point or thermal terms, and with collinear spin and no spin–orbit coupling.", "search": "The learned potential PET-MAD-S 1.6 proposed the structures: it dropped the atom on up to ten spots of each face (or of one, where they're alike) and put it at 16 random places in the sheet, all within 3.8 Å of the defect's middle. The minima and tops given here were then relaxed in r²SCAN+rVV10, with every atom free and the cell fixed, the tops by a climbing elastic band. The atom was also dropped into the widest channel in r²SCAN+rVV10 itself. The path is the lowest over all those hops, which may be joined through copies by symmetry. Hops that looked far lower than the highest weren't climbed. No path was tried on which the atom stays behind in place of one of the sheet's, so a lower route may exist.", "lab_check": "The barriers are unchecked, as we found no measured one for a metal's passage through a known opening. Against related measurements, mostly on supported sheets or bulk crystals, r²SCAN+rVV10 missed two of our marks. Taking a top under the free atom's energy plus 0.3 eV as passable, it gave 4 of 5 reported outcomes (3 of them inferred with DFT's help), but not the only one that was blocked, Au at bilayer silica. For K on graphene it gave a binding 46% (0.46 eV) stronger, and a height just over 7% lower, than those on graphite, against marks of 25% and 7%. It met our marks on 6 bond lengths in graphene's holes (1.2% off on average; 4 are EXAFS fits of N-doped carbon powders) and on adatoms' sites and magnetism (5 of 6 right, but not Co's site).", "known_errors": "The search can miss a lower path or minimum. A second one, with other random starts and twice the effort, moved 5 of 58 random cases' barriers by over 0.1 eV: one down by 0.4 eV (53%), and four up by 8 to 14%. Another learned potential led DFT to a barrier over 0.1 eV lower in 2 of 27 (by 4 to 5%), and to such a deeper minimum in 1 of 28 (by 7% of its binding). Cells about twice as large moved 10 barriers by 0.05 eV on average (1.5% of their mean, but 45% of the smallest), and their binding energies by up to 7%, though the cases that depend most on the k-mesh weren't among them. In 4 cases VASP, on the same structures, differed by up to 0.02 eV in the barrier (at most 8%) and up to 0.13 eV in the binding energy (29% of that one).", "definitions": "A minimum counts if the guest has pulled none of the sheet's atoms from its place and lies within 4.6 Å of the defect's axis, or else only where no other was found. A landing is the lowest such one that an atom dropped from that side relaxed into, which can lie within the sheet, or at which the proposed paths stopped at over 2.1 Å from the middle on that side, if the way from there has the same top. A barrier is the path's top over that landing, so it leaves out the energy to get away again afterwards. The binding energy is the free atom's and the empty sheet's, less that of the deepest minimum that counts, which needn't lie on the path. A height is over the sheet's middle plane, as that lies about the atom. The solid metal is fcc Al.", "empty_sheet": {"cell": "Mo26S48", "unstrained_lattice_constant_A": 3.172, "faces_are_alike": true, "widest_straight_channel_radius_to_the_nuclei_A": 3.09, "cell_moment_muB": {"r²SCAN+rVV10": 6.0, "HSE06+rVV10": 6.0, "rev-vdW-DF2": 6.0, "RPBE": 6.0}, "highest_filled_and_lowest_empty_level_from_the_upper_vacuum_eV": {"r²SCAN+rVV10": [-5.71, -5.42], "HSE06+rVV10": [-6.04, -5.33]}, "about": "This is the lowest form that was found from starts near the plain cut. One whose atoms have hopped to other sites could be lower.", "largest_move_as_the_opening_relaxed_A": 0.31}, "free_atom_moment_muB": {"r²SCAN+rVV10": 1.0, "HSE06+rVV10": 1.0, "rev-vdW-DF2": 1.0, "RPBE": 1.0}, "outcome": "From above the atom relaxes as far as it does from below, so no barrier was found on the way in. What holds it back is the depth of its minimum. In r²SCAN+rVV10 the opening holds the atom 5.3 eV more tightly than the perfect sheet does, so getting away costs more than passing.", "energies": {"barrier_from_above_eV": {"r²SCAN+rVV10": 0.0}, "binding_energy_eV": {"r²SCAN+rVV10": 6.89, "HSE06+rVV10": 6.98, "rev-vdW-DF2": 6.65, "RPBE": 6.2}, "deepest_minimum_over_the_solid_metal_eV": {"r²SCAN+rVV10": -3.15}, "deepest_minimum_over_an_adatom_on_the_perfect_sheet_eV": {"r²SCAN+rVV10": -5.31, "HSE06+rVV10": -5.3, "rev-vdW-DF2": -5.15, "RPBE": -5.2}}, "agreement": {"binding_energy": "The 4 functionals span 0.78 eV (11% of r²SCAN+rVV10's value), and agree on the sign."}, "landing_from_above": {"height_A": -0.0, "nearest_neighbours_A": {"Mo": [2.97, 2.97, 2.99, 2.99, 2.99, 2.99]}, "guest_hirshfeld_moment_muB": 0.04, "guest_bader_charge_e": 0.34, "largest_move_of_a_sheet_atom_A": 0.18, "cell_moment_muB": {"r²SCAN+rVV10": 1.0, "HSE06+rVV10": 1.0, "rev-vdW-DF2": 1.0, "RPBE": 1.0}, "highest_filled_and_lowest_empty_level_from_the_upper_vacuum_eV": {"r²SCAN+rVV10": [-5.92, -5.52], "HSE06+rVV10": [-6.24, -5.38]}}, "structures": {"about": "Cartesian positions in Å, from r²SCAN+rVV10, of the guest and of 24 of the sheet's atoms about its way.", "cell": [[14.276, 8.242, 0.0], [-14.276, 8.242, 0.0], [0.0, 0.0, 17.0]], "empty": ["Mo 3.09 -0.19 0.00", "S 4.68 -0.92 1.57", "S 4.68 -0.92 -1.57", "S -2.93 1.67 1.52", "S -2.93 1.67 -1.52", "Mo -1.41 2.75 0.00", "S -1.55 4.52 1.56", "S -1.55 4.52 -1.56", "Mo 1.41 2.75 0.00", "S 2.93 1.67 1.52", "S 2.93 1.67 -1.52", "S 1.55 4.52 1.56", "S 1.55 4.52 -1.56", "Mo -1.73 -2.60 0.00", "S 0.00 -3.36 1.51", "S 0.00 -3.36 -1.51", "Mo 1.73 -2.60 0.00", "S 3.16 -3.60 1.57", "S 3.16 -3.60 -1.57", "S -3.16 -3.60 1.57", "S -3.16 -3.60 -1.57", "S -4.68 -0.92 1.57", "S -4.68 -0.92 -1.56", "Mo -3.09 -0.19 0.00"], "landing_from_above": ["Al 0.00 0.01 0.00", "Mo 2.99 -0.06 0.00", "S 4.62 -0.88 1.54", "S 4.62 -0.88 -1.54", "S -3.02 1.74 1.55", "S -3.02 1.74 -1.55", "Mo -1.45 2.61 0.00", "S -1.55 4.43 1.54", "S -1.55 4.43 -1.54", "Mo 1.45 2.61 0.00", "S 3.02 1.74 1.55", "S 3.02 1.74 -1.55", "S 1.55 4.43 1.54", "S 1.55 4.43 -1.54", "Mo -1.56 -2.54 0.00", "S 0.00 -3.44 1.55", "S 0.00 -3.44 -1.55", "Mo 1.56 -2.54 0.00", "S 3.07 -3.56 1.54", "S 3.07 -3.56 -1.54", "S -3.07 -3.56 1.54", "S -3.07 -3.56 -1.54", "S -4.62 -0.88 1.54", "S -4.62 -0.88 -1.54", "Mo -2.99 -0.06 0.00"]}, "run_times": ["relaxation with r²SCAN+rVV10 in our DFT code (3 atoms): 6 s on 8 vCPUs (AMD EPYC).", "starting structures, relaxed by the learned potential PET-MAD-S 1.6 (74 atoms): 49 s on 4 vCPUs (AMD EPYC).", "r²SCAN+rVV10 relaxations in our DFT code, with searches for lower electronic states, 22 runs (74 to 75 atoms): 299 to 1,547 s each on 16 vCPUs (AMD EPYC).", "a search for resting places and paths, by the learned potential PET-MAD-S 1.6 (75 atoms): 207 s on 8 vCPUs (AMD EPYC).", "single points in our DFT code, with searches for lower electronic states, by r²SCAN+rVV10, rev-vdW-DF2, RPBE, 3 runs (1 to 75 atoms): 148 to 1,906 s each on 16 vCPUs (AMD EPYC, Intel Xeon).", "HSE06+rVV10 single point in our DFT code, started from r²SCAN+rVV10's, with searches for lower electronic states, 3 runs (1 to 75 atoms): 21 to 161 s each on one H200.", "r²SCAN+rVV10 relaxation of the solid metal in our DFT code (1 atoms): 6 s on 8 vCPUs (AMD EPYC)."]}